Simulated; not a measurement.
{"material": "amorphous Sn₅₆Al₃₉In₅ oxide", "nominal_atomic_percent": {"Al": 14.03, "In": 1.8, "O": 64.03, "Sn": 20.14}, "how_its_cells_were_made": "The learned potential PET-MAD-S 1.6 cooled 6 melts of about 100 atoms (starting temperature 3300 to 3700 K) at 74 to 82 K/ps, with its pressure corrected to DFT's, to 45% of their starting temperature, and then to 300 K in a few ps. VASP, in r²SCAN+rVV10 without spin, then relaxed each glass's atoms and volume at 0 K. Springs kept the hot anions from pairing. So fast a quench leaves more disorder than a real glass has, and the composition may really crystallise or unmix.", "cell": "Number 4 of 6. One cell's values scatter about the glass's.", "atoms_in_the_cell": {"Al": 14, "In": 2, "O": 64, "Sn": 20}, "structure": {"method": "A learned potential's quench, last relaxed in r²SCAN+rVV10 by our DFT code.", "cubic_cell_side_angstrom": 10.706, "positions_angstrom": {"Al": [[10.46, 6.22, 0.77], [1.53, 10.04, 8.69], [4.1, 9.19, 9.01], [9.46, 0.13, 2.49], [2.49, 5.31, 4.58], [1.85, 7.17, 10.22], [1.78, 0.29, 3.88], [0.89, 0.41, 1.02], [7.31, 4.9, 0.73], [8.72, 3.15, 5.23], [5.52, 9.29, 3.85], [7.38, 6.43, 8.72], [10.24, 5.36, 8.36], [6.39, 1.0, 5.33]], "In": [[2.32, 7.96, 2.73], [4.25, 1.61, 7.8]], "O": [[0.68, 4.83, 1.55], [3.27, 10.46, 7.94], [9.94, 2.03, 5.82], [5.71, 1.09, 1.22], [8.35, 0.18, 9.29], [4.39, 8.94, 2.57], [1.34, 8.92, 7.14], [3.38, 5.73, 8.34], [4.48, 10.18, 10.47], [10.63, 9.2, 9.08], [8.61, 4.86, 5.74], [2.11, 9.99, 1.71], [7.39, 2.24, 4.6], [2.77, 3.5, 10.5], [5.9, 1.6, 9.0], [5.97, 9.32, 8.86], [5.1, 3.14, 3.34], [10.06, 10.3, 0.9], [8.02, 2.53, 7.22], [2.17, 9.33, 4.41], [3.11, 6.15, 0.21], [6.36, 6.5, 7.21], [0.37, 1.12, 8.06], [4.36, 8.1, 7.57], [2.36, 3.76, 3.37], [7.21, 4.04, 2.36], [9.75, 10.04, 6.34], [1.1, 7.43, 1.13], [4.85, 1.67, 5.84], [3.57, 5.97, 3.02], [3.28, 1.02, 3.13], [8.64, 1.69, 2.13], [9.21, 7.53, 0.86], [2.5, 8.61, 9.54], [5.85, 5.44, 4.89], [0.34, 6.25, 9.71], [9.76, 3.79, 3.77], [6.35, 5.73, 9.98], [8.02, 8.12, 6.25], [0.33, 2.21, 0.66], [4.76, 4.39, 1.09], [0.38, 0.71, 2.91], [1.2, 6.45, 3.97], [1.08, 4.46, 5.65], [0.2, 3.73, 8.33], [8.43, 7.84, 8.81], [4.89, 9.34, 5.49], [2.52, 2.67, 7.9], [8.69, 9.53, 3.23], [7.35, 9.41, 0.68], [6.74, 6.38, 1.78], [8.92, 6.67, 3.83], [6.11, 0.26, 3.73], [3.61, 4.22, 5.59], [7.07, 0.05, 6.61], [5.31, 3.98, 8.13], [3.27, 6.71, 5.59], [2.01, 1.49, 5.26], [8.48, 5.06, 8.58], [7.34, 3.26, 10.65], [9.11, 4.97, 0.81], [6.57, 7.91, 3.92], [1.75, 0.55, 10.12], [10.37, 6.46, 6.9]], "Sn": [[9.87, 3.39, 1.83], [4.36, 4.93, 9.85], [10.34, 5.55, 4.77], [9.06, 0.8, 7.4], [6.45, 0.11, 10.21], [7.14, 3.33, 8.75], [6.29, 8.9, 6.97], [5.5, 5.16, 2.9], [7.46, 6.5, 5.25], [10.01, 8.37, 7.29], [7.95, 7.93, 2.38], [3.02, 8.64, 6.15], [1.29, 2.47, 9.55], [4.54, 5.57, 6.75], [6.71, 2.1, 2.64], [9.06, 9.15, 10.3], [3.61, 2.53, 4.47], [0.96, 2.65, 6.58], [2.68, 4.61, 1.57], [4.0, 10.64, 1.6]]}}, "density": {"method": "The volume that VASP's r²SCAN+rVV10 gave after the learned potential's quench.", "known_error": "It was 4% from the measured density (root mean square) in 45 oxide glasses and dense films.", "g_per_cm3": 5.42}, "thermal_conductivity": {"method": "Calculated by the harmonic theory of Allen and Feldman, in r²SCAN+rVV10 without spin, by our plane-wave PAW DFT code. That relaxed the cell's atoms again at its volume, to 0.003 eV/Å, and found its force constants by perturbation theory, at 500 eV and Γ. They were interpolated to 4×4×4 wavevectors, with the long-ranged forces of the Born charges. A mode's diffusivity sums its couplings to the others by the heat flux, and we gave that sum's delta function a Gaussian's standard deviation of 1.3 meV, which is four spacings of the lower half of the modes. The modes have Bose–Einstein statistics, and the structure is frozen at every temperature. Anharmonicity, the long free paths of sound waves, any electrons' heat and a film's interfaces are left out.", "known_error": "It usually reads low, and it failed its check on films. For about 55 bulk oxide glasses at room temperature, it gave a median 0.8 of the measured value, and 0.65 to 1.1 for eight in ten. About a quarter of those were measured as diffusivities, which we multiplied by our own heat capacities. For 19 oxide and nitride films the median was 0.8 too, but that range was 0.5 to 1.6, and it predicted the changes between one laboratory's films no better than assuming none. In–Zn and In–Ga–Zn oxides read 0.45 to 0.75, and no oxide of Hf or Zr could be checked. Other temperatures are nearly unchecked, and the cold values can be much lower still, as Si₃N₄'s was at 100 K.", "at_300_k_w_per_m_k": 0.796, "along_x_y_and_z_at_300_k_w_per_m_k": [0.813, 0.738, 0.836], "by_temperature_w_per_m_k": {"100 K": 0.395, "150 K": 0.547, "200 K": 0.657, "250 K": 0.737, "300 K": 0.796, "400 K": 0.87, "500 K": 0.912, "600 K": 0.938}}, "dielectric_response": {"method": "Perturbation theory in r²SCAN+rVV10 by our DFT code, on a shifted 2×2×2 mesh, with the ions' part from the harmonic modes at Γ. One soft mode can dominate that part in a cell.", "known_error": "These weren't themselves checked against measurements. In 356 oxide cells both constants were a median 2% above those of a method in VASP, whose static constant erred by about 25% against measured oxides. That one was 1.6 to 1.8 times too high for five of nine films with much La or Zr, and only 0.4 to 0.6 of the four highest measured constants, those of Nb₂O₅, SrTa₂O₆, LaLuO₃ and a bismuth borate.", "electronic_dielectric_constant": 3.7, "static_dielectric_constant": 11.5, "mean_born_charges_e": {"Al": 2.88, "In": 3.37, "O": -1.99, "Sn": 4.01}}, "run_times": ["r²SCAN+rVV10 relaxation, perturbation theory with a field and Allen–Feldman sums in our DFT code (100 atoms): 489 s on 16 vCPUs (AMD EPYC)."]}